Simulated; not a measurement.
{"formula": "CsCdPuS3", "space_group": "Cmcm", "property": "relaxed structure and formation energy", "method": {"name": "r²SCAN+rVV10", "program": "dft", "known_error": "On compounds of Pa to Cm in our tests, with or without rVV10, it missed over 50 measured formation enthalpies by 0.07 to 0.08 eV per atom and 147 volumes by 2.2% on average."}, "notes": ["A learned potential took the relaxation's first steps, and DFT finished it. No distortion of lower symmetry was looked for, except any that an order of spins or orbitals brings, so the crystal may be unstable against one.", "The values with spin–orbit coupling rest on a further run, with no atom moved and the spins started along c. All the others leave it out. With Pa to Cm we haven't tested the coupling's effect on the formation energy against measurement, and it can differ much between functionals and between programs.", "The hull is built from a list of measured and predicted phases of these elements, in the same method. Most of those were relaxed by a learned potential and then loosely by DFT, which in a few left the potential's cell as it was.", "In our tests the cohesive energies of Th to Cm missed by up to 1 eV per atom.", "The density takes Pu's mass number as 244.", "A label such as S1 counts that element's sites, in the structure's order.", "Our list of phases has no other structure of this formula, so none was compared.", "A partly filled 5f shell has several states in r²SCAN, and a calculation can end in one that is up to 0.1 eV per atom above the lowest, with another gap and another ranking of the magnetic orders.", "The moments on plutonium are the spins alone, without the orbital moment, which opposes the spin and is usually as large or larger. The real moments on plutonium, and their order, may be quite different, or they may vanish. With five 5f electrons plutonium's real moment is about 1 μB at most, and with six it is zero, so a larger spin here doesn't mean a larger real moment.", "Plutonium has no stable isotope, so this crystal is radioactive.", "r²SCAN+rVV10 can choose the wrong magnetic order, or give one to a crystal that really has none."], "caution": "Some of these results are doubtful; see the notes after them.", "structure": {"cell": {"a": 4.204, "b": 15.216, "c": 10.927}, "sites": [["Cs", "4c", 0, 0.2607, 0.25], ["Cd", "4c", 0, 0.5428, 0.25], ["Pu", "4a", 0, 0, 0], ["S", "4c", 0, 0.9438, 0.25], ["S", "8f", 0, 0.3813, 0.5489]], "relaxed_in": "r²SCAN+rVV10", "before_relaxation": {"source": "a calculated one from the Alexandria database", "space_group": "Cmcm", "cell": {"a": 4.233, "b": 15.68, "c": 10.88}, "sites": [["Cs", "4c", 0, 0.2617, 0.25], ["Cd", "4c", 0, 0.5404, 0.25], ["Pu", "4a", 0, 0, 0], ["S", "4c", 0, 0.9442, 0.25], ["S", "8f", 0, 0.3859, 0.5461]]}}, "values": {"formation_energy_eV_per_atom": -1.567, "energy_above_hull_meV_per_atom": 1, "cohesive_energy_eV_per_atom": 4.07, "band_gap_eV": 0.55, "gap_is_direct": false, "least_direct_gap_eV": 0.65, "density_g_per_cm3": 5.56, "volume_Å3_per_atom": 29.13, "magnetic_order": "ferromagnetic", "kind_of_order_is_decided_in_this_method": false, "net_moment_μB_per_formula_unit": 5.0, "formation_energy_with_spin_orbit_eV_per_atom": -1.551, "band_gap_with_spin_orbit_eV": 0.49, "dimensions_of_bonding": 3, "is_polar": false, "nearest_neighbours_Å": {"Cd–S": 2.48, "Pu–S": 2.82, "Cs–S": 3.49}, "neighbours": {"Cs": "8 S (2 at 3.49, 4 at 3.73 and 2 at 3.75 Å)", "Cd": "4 S (2 at 2.48 and 2 at 2.59 Å) [CdS₄ tetrahedron, angles 106 to 125°]", "Pu": "6 S (4 at 2.82 and 2 at 2.86 Å) [PuS₆ octahedron, angles 84 to 96°]", "S1": "2 Cd at 2.59 Å (109° apart), 2 Pu at 2.86 Å and 2 Cs at 3.49 Å", "S2": "1 Cd at 2.48 Å, 2 Pu at 2.82 Å and 3 Cs (2 at 3.73 and 1 at 3.75 Å)"}, "shortest_distances_of_other_pairs_Å": {"Cd–Pu": 3.51, "Cs–Cd": 3.93}, "lowest_mixture_of_other_formulas": [{"formula": "Cs2Cd3S4", "space_group": "Ibam", "share_of_atoms": 0.5, "formation_energy_eV_per_atom": -1.071, "structure_is_by_analogy": true}, {"formula": "Pu2S3", "space_group": "Pnma", "share_of_atoms": 0.278, "formation_energy_eV_per_atom": -2.157, "structure_is_by_analogy": true}, {"formula": "CsPuS2", "space_group": "R-3m", "share_of_atoms": 0.222, "formation_energy_eV_per_atom": -1.953, "structure_is_by_analogy": true}], "energy_above_that_mixture_meV_per_atom": 1}, "notes_on_the_results": {"notes": ["Through its 4 S, Cd shares edges with 4 Pu, and corners with 2 Cd (Cd–S–Cd 109°). Through its 6 S, Pu shares edges with 4 Cd and 2 Pu, and corners with 2 Pu (Pu–S–Pu 145°). That count leaves out Cs.", "The formation energy is relative to bcc Cs, hcp Cd, distorted δ-Pu (not its usual form, antiferromagnetic in r²SCAN+rVV10, unlike the real metal) and orthorhombic S₈.", "The magnetic order is undecided, since the lowest states are too close to rank with confidence.", "The band gap is indirect, from Γ to the zone-boundary point k = (0.5, 0.5, 0). Both edges of the gap belong to the majority spin. The least direct gap within one spin lies at the zone-boundary point k = (0.5, 0.5, 0). r²SCAN puts the filled 5f levels of plutonium too high and the empty ones too low, so the real gap may be much wider than r²SCAN's. Here k is in the reciprocal axes of the conventional cell.", "Spin–orbit coupling changes the gap by at most a third, and on average narrows the direct gaps by under a third of the least one, so the bands are taken not to be inverted by it."]}, "run_times": {"relaxation_and_ground_state": ["The learned potential PET-OMat, first guess at the structure, which DFT may not use (12 atoms): 9 s on 4 vCPUs (Intel Xeon).", "r²SCAN+rVV10 single point (12 atoms, 48 k-points, spin-polarised): 2.3 min on 4 vCPUs (Intel Xeon).", "r²SCAN+rVV10 single point, 16 runs (spin-polarised): from 24 s (12 atoms, 80 k-points, light settings) to 3.7 min (48 atoms, 36 k-points, light settings) on 16 vCPUs, summing to 18 min.", "r²SCAN+rVV10 relaxation (12 atoms, 81 k-points, spin-polarised, 6 steps): 3.1 min on 16 vCPUs (Intel Xeon).", "r²SCAN+rVV10 single point with band energies, 3 runs (12 atoms, spin-polarised): from 21 s (48 k-points, bands at 19 k-points) to 2.1 min (120 k-points, bands at 100 k-points) on 16 vCPUs, summing to 3.4 min.", "r²SCAN+rVV10+SOC single point with band energies, 2 runs (12 atoms, 48 k-points): 4.7 min (bands at 19 k-points) and 10 min (with a search for the band edges over many further k-points) on 16 vCPUs (Intel Xeon).", "Together these used 11 vCPU-hours."]}}